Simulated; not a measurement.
{"formula": "Pd2BiSb", "space_group": "P-6m2", "property": "Mössbauer parameters", "of": {"nucleus": "121Sb"}, "method": {"name": "r²SCAN", "program": "dft", "known_error": "In our tests its isomer shifts missed 16 measured ones by 0.5 mm/s on average, and its quadrupole couplings missed 83 measured ones of various elements, three of them Sb's, by 10% in the median."}, "notes": ["The parameters are for atoms at rest. Velocities are for the γ ray of 37.13 keV. The coupling is eQVzz, for the ground level's tabulated quadrupole moment Q of −543 mb (Stone, IAEA, INDC(NDS)-0833, 2021).", "The isomer shift is against InSb, from the density at the nucleus by a straight line that is fitted to the measured shifts of 16 sites. In our tests that line put InSb itself at +0.47 mm/s, and not at zero. How well it ranks similar crystals hasn't been tested.", "Spin–orbit coupling is left out, which can move the gradients at and beside Bi and Sb. In our tests it moved some heavy elements' by next to nothing, and Bi's in Bi₂Se₃ by over half."], "caution": "Some of these results are doubtful; see the notes after them.", "structure": {"cell": {"a": 4.18, "c": 5.723}, "sites": [["Pd", "2g", 0, 0, 0.257], ["Bi", "1c", "1/3", "2/3", 0], ["Sb", "1f", "2/3", "1/3", 0.5]], "relaxed_in": "r²SCAN", "starting_structure": "a calculated one from the Materials Project"}, "values": {"sites": {"Sb": {"isomer_shift_mm_per_s": -0.96, "quadrupole_coupling_mm_per_s": -0.98, "Vzz_1e21_V_per_m2": 2.23, "asymmetry": 0, "Vzz_axis": "along c"}}}, "ground_state": {"method": "r²SCAN", "program": "dft", "energy_above_hull_meV_per_atom": 12, "magnetic_order": "none"}, "notes_on_the_results": {"notes": ["At Sb, a coarser mesh of k-points changes the quadrupole coupling by 0.05 mm/s.", "By Löwdin's projections, Sb's valence shell holds 1.72 s and 3.28 p electrons, of which the p orbital along the axis of Vzz holds 1.09 electrons, and the two across it 1.10 each on average. These counts move charge from anions to cations, so they compare only between sites with like neighbours, and to about 0.03 electron. In our tests an imbalance of under 0.2 electron followed the gradient poorly. In a few test crystals an s electron was worth about −19 mm/s of shift, and a p electron +1.", "The remaining notes are on the crystal's structure and ground state.", "The crystal lies 12 meV per atom above another structure of this formula, one from Alexandria in space group Pbcm."]}, "run_times": {"this_property": ["r²SCAN single point with electric field gradients (4 atoms, 14,580 k-points): 20 s on 16 vCPUs (AMD EPYC).", "r²SCAN single point with electric field gradients (4 atoms, 5,600 k-points): 32 s on 4 vCPUs (AMD EPYC).", "r²SCAN single point (4 atoms, 3,072 k-points): 28 s on 4 vCPUs (AMD EPYC).", "Together these used 9.3 vCPU-minutes."]}}